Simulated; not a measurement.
{"formula": "TiPdP", "space_group": "P-62m", "property": "relaxed structure and formation energy", "method": {"name": "r²SCAN", "program": "dft", "known_error": "On compounds other than oxides and halides in our tests, it missed measured formation enthalpies by 0.06 eV per atom and volumes by 1.6% on average. Its competing phases and elements may have used any of our builds. Put on one zero, their energies agreed within 0.13 meV per atom in nine of ten, but about one magnetic run in fifty ended in another state."}, "notes": ["A learned potential took the relaxation's first steps, and DFT finished it. No distortion of lower symmetry was looked for, except any that an order of spins or orbitals brings, so the crystal may be unstable against one.", "The hull is built from a list of measured and predicted phases of these elements, in the same method. Most of those were relaxed by a learned potential and then loosely by DFT, which in a few left the potential's cell as it was.", "In our tests the cohesive energies of 22 transition metals missed by 0.4 eV per atom on average, and a compound carries its elements' errors in proportion.", "The states at the Fermi level are averaged over about 0.1 eV.", "A label such as P1 counts that element's sites, in the structure's order."], "caution": "Some of these results are doubtful; see the notes after them.", "structure": {"cell": {"a": 6.334, "c": 3.73}, "sites": [["Ti", "3f", 0.4028, 0, 0], ["Pd", "3g", 0.7357, 0, 0.5], ["P", "1a", 0, 0, 0], ["P", "2d", "1/3", "2/3", 0.5]], "relaxed_in": "r²SCAN", "before_relaxation": {"source": "a calculated one from the Alexandria database", "space_group": "P-62m", "cell": {"a": 6.365, "c": 3.734}, "sites": [["Ti", "3f", 0.4022, 0, 0], ["Pd", "3g", 0.7352, 0, 0.5], ["P", "1a", 0, 0, 0], ["P", "2d", "1/3", "2/3", 0.5]]}}, "values": {"formation_energy_eV_per_atom": -0.972, "energy_above_hull_meV_per_atom": 18, "cohesive_energy_eV_per_atom": 5.03, "band_gap_eV": 0.0, "states_at_fermi_level_per_eV_per_atom": 0.47, "unenhanced_sommerfeld_coefficient_mJ_per_K2_per_mol_of_atoms": 1.11, "density_g_per_cm3": 7.12, "volume_Å3_per_atom": 14.4, "magnetic_order": "ferromagnetic", "kind_of_order_is_decided_in_this_method": false, "net_moment_μB_per_formula_unit": 0.62, "dimensions_of_bonding": 3, "is_polar": false, "nearest_neighbours_Å": {"Pd–P": 2.36, "Ti–P": 2.55}, "neighbours": {"Ti": "5 P (1 at 2.55 and 4 at 2.68 Å), 6 Pd (2 at 2.81 and 4 at 2.92 Å) and 4 Ti at 3.34 Å", "Pd": "4 P (2 at 2.36 and 2 at 2.51 Å), 6 Ti (2 at 2.81 and 4 at 2.92 Å) and 2 Pd at 2.90 Å [PdP₄ tetrahedron, angles 96 to 115°]", "P1": "6 Pd at 2.51 Å and 3 Ti at 2.55 Å [PPd₆Ti₃ tricapped trigonal prism]", "P2": "3 Pd at 2.36 Å and 6 Ti at 2.68 Å [PPd₃Ti₆ tricapped trigonal prism]"}, "lowest_mixture_of_other_formulas": [{"formula": "TiP", "space_group": "P6_3/mmc", "share_of_atoms": 0.556, "formation_energy_eV_per_atom": -1.314, "structure_is_from": "the Materials Project"}, {"formula": "Pd3P", "space_group": "Pnma", "share_of_atoms": 0.222, "formation_energy_eV_per_atom": -0.509, "structure_is_from": "the Materials Project"}, {"formula": "TiPd3", "space_group": "P6_3/mmc", "share_of_atoms": 0.222, "formation_energy_eV_per_atom": -0.658, "structure_is_from": "the Materials Project"}], "energy_above_that_mixture_meV_per_atom": 18}, "notes_on_the_results": {"notes": ["Through its 5 P, Ti shares edges with 6 Ti and 6 Pd, and corners with 10 Ti (Ti–P–Ti 120 to 138°) and 6 Pd. Through its 4 P, Pd shares edges with 6 Ti and 2 Pd, and corners with 6 Ti and 10 Pd (Pd–P–Pd 96 to 141°).", "The formation energy is relative to ω-Ti (lower in r²SCAN than its usual form), fcc Pd (ferromagnetic in r²SCAN, unlike the real metal; the moments lower that metal by about 10 meV per Pd atom) and black P (measured enthalpies usually start from red P or else from white P, which lies higher).", "Another structure of this formula, one built by analogy with a form of TiNiP, in space group Pnma, lies 6 meV per atom below the crystal. That structure has a formation energy of −0.977 eV per atom and 14.4 Å³ per atom, and is listed with 12 atoms in its primitive cell. On its own mesh of k-points, that structure's gap is zero in r²SCAN (a full calculation may find another magnetic order, and a gap that differs by about 1 eV).", "The magnetic order is undecided, since the lowest states are too close to rank with confidence. DFT often gives a metal weak moments that the real one lacks, so this one's may not be real."]}, "run_times": {"relaxation_and_ground_state": ["The learned potential PET-MAD, first guess at the structure, which DFT may not use (9 atoms): 13 s on 4 vCPUs (AMD EPYC).", "r²SCAN single point, 7 runs (9 atoms): from 8 s (96 k-points, spin-polarised) to 31 s (896 k-points, spin-polarised) on 4 vCPUs (AMD EPYC), summing to 2.3 min.", "r²SCAN single point, 7 runs (18 atoms, spin-polarised): from 13 s (6×6×6 k-mesh, light settings) to 34 s (198 k-points, light settings) on 16 vCPUs (AMD EPYC), summing to 2.9 min.", "r²SCAN relaxation, 2 runs (spin-polarised): 7 s (9 atoms, 360 k-points, 4 steps) and 21 s (18 atoms, 180 k-points, 5 steps) on 16 vCPUs (AMD EPYC).", "r²SCAN single point (18 atoms, 216 k-points, spin-polarised, light settings): 5.4 min on 16 vCPUs (AMD EPYC).", "r²SCAN single point with band energies (9 atoms, 896 k-points, bands at 180 k-points, spin-polarised): 24 s on 16 vCPUs (AMD EPYC).", "Together these used 2.6 vCPU-hours."]}}